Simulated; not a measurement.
{"formula": "C3H3CsN2O3S", "space_group": "P2_1/c", "property": "orbital make-up of the electronic states", "method": {"name": "r²SCAN+rVV10, with Löwdin's projections of the states", "program": "our DFT code", "known_error": "In our tests on 61 crystals, our DFT code and VASP agreed within 0.05 eV on a centre and 1 point on a share nine times in ten, but another choice of orbitals often changes a share by 10 to 60% of itself, and typically moves a centre by 0.1 eV, or by 0.3 for an early metal's d and 0.7 for a metal's p."}, "notes": ["Our DFT code projects the states on free atoms' orbitals, made orthogonal by Löwdin's method, and our own script averages over energy, so counts and shares are approximate.", "A shell's centre is the mean energy of the middle 80% of its filled states, over all its element's atoms, and its marks are the means around their 10% and 90% points. Its count includes its share of the bonds, so a formally empty shell has one too.", "Energies are from the valence-band top, and states are counted down to −12 eV, or −17 for Cs 5p. A shell may have gaps between its marks, so its centre is a mean and needn't be a level. Weight in a distant band can pull a mark far out, and the centre too.", "The shares of the highest filled and the lowest empty state are means over any states that are degenerate with them. Those within 0.3 eV can differ, since a flatter band nearby can outweigh that state.", "The rest of the states lies in shells that aren't named, such as most elements' outer s, or in no orbital, as between the atoms. Most metals' empty p shells aren't projected on, so their neighbours' counts and shares take in part of that weight.", "The empty d shell of Cs isn't projected on, so the other atoms' shares take in part of that weight.", "These states are calculated without spin–orbit coupling, which would split Cs 5p.", "The remaining notes are on the crystal's structure and ground state.", "The gap in r²SCAN+rVV10 is typically 20 to 30% too narrow, by our tests."], "caution": "Some of these results are doubtful; see the notes after them.", "structure": {"cell": {"a": 8.794, "b": 7.986, "c": 9.612, "beta": 91.48}, "sites": [["Cs", "4e", 0.0913, 0.1723, 0.1931], ["C", "4e", 0.4035, 0.7412, 0.5744], ["C", "4e", 0.445, 0.6133, 0.665], ["C", "4e", 0.4602, 0.2118, 0.4887], ["O", "4e", 0.1158, 0.6832, 0.5718], ["O", "4e", 0.2024, 0.5453, 0.1549], ["O", "4e", 0.2121, 0.6111, 0.9081], ["N", "4e", 0.3438, 0.1963, 0.9412], ["N", "4e", 0.4052, 0.0903, 0.849], ["H", "4e", 0.3354, 0.0122, 0.7918], ["H", "4e", 0.3798, 0.5446, 0.7393], ["H", "4e", 0.4417, 0.1165, 0.5657], ["S", "4e", 0.22, 0.6774, 0.0492]], "relaxed_in": "r²SCAN+rVV10", "starting_structure": "a measured one from the Crystallography Open Database"}, "values": {"filled_shells": {"Cs 5p": {"electrons_per_atom": 6.0, "centre_eV": -5.76, "lower_mark_eV": -6.4, "upper_mark_eV": -4.7}, "C 2p": {"electrons_per_atom": 2.9, "centre_eV": -4.36, "lower_mark_eV": -9.3, "upper_mark_eV": -0.3}, "O 2p": {"electrons_per_atom": 4.9, "centre_eV": -2.59, "lower_mark_eV": -6.4, "upper_mark_eV": -0.4}, "N 2p": {"electrons_per_atom": 3.4, "centre_eV": -4.28, "lower_mark_eV": -9.8, "upper_mark_eV": -0.5}, "H 1s": {"electrons_per_atom": 0.6, "centre_eV": -6.74, "lower_mark_eV": -9.9, "upper_mark_eV": -4.1}, "S 3p": {"electrons_per_atom": 1.5, "centre_eV": -6.6, "lower_mark_eV": -10.9, "upper_mark_eV": -4.4}}, "shares_within_0.3_eV_of_the_valence_band_top_percent": {"O 2p": 52, "C 2p": 29, "N 2p": 18, "the rest": 1}, "shares_within_0.3_eV_of_the_conduction_band_bottom_percent": {"C 2p": 46, "N 2p": 42, "O 2p": 1, "S 3p": 1, "the rest": 9}, "shares_of_the_highest_filled_state_percent": {"C 2p": 47, "N 2p": 26, "O 2p": 26, "the rest": 1}, "shares_of_the_lowest_empty_state_percent": {"N 2p": 46, "C 2p": 43, "O 2p": 1, "S 3p": 1, "the rest": 10}}, "ground_state": {"method": "r²SCAN+rVV10", "program": "our DFT code", "energy_above_hull_meV_per_atom": 215, "magnetic_order": "none"}, "notes_on_the_results": {"notes": ["What a shell has below the lowest energy that is counted, as in the 2s bands of N, O and F, is left out, so its count can be short. That limit may run through a band here, so the marks and centres of S 3p may depend on it.", "The highest energy at which Cs 5p holds most of the states is −5.70 eV, with no empty range between that and the next filled states."]}, "run_times": {"this_property": ["Our DFT code, r²SCAN+rVV10 single point with density of states (52 atoms, 36 k-points, 294-point k-mesh for the density of states): 1.7 min on 16 vCPUs (AMD EPYC)."]}}